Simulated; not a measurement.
{"formula": "MgMoO4", "space_group": "C2/m", "property": "band gap's change with temperature", "method": {"name": "the non-adiabatic theory of Allen, Heine and Cardona, with r²SCAN's electrons and harmonic phonons from displaced atoms in a supercell", "program": "VASP 6.6.1, with our DFT code for the Born charges, the electronic permittivity and the expansion's effect on the gap; UPET 0.3.1 for the learned potentials; phonopy 4.13.0 to test the phonons; and our own scripts for the force constants, the longest polar waves, Fröhlich's estimate and the expansion", "known_error": "In our tests on tetrahedral group IV, III–V and II–VI semiconductors, 12 slopes near 300 K were typically 12% off measurement, mostly too gentle, and 15 zero-point shifts 40% off (most against the values in Miglio et al., arXiv:2011.12765), mostly too large in size, but other crystals may err far more: in LiH the method missed nearly all of the gap's measured fall from 0 to 300 K."}, "notes": ["Each shift, and each change of the cell, is from the static crystal, whose atoms are at rest. A band edge's shift is positive upward in energy. The edges' wave vectors are the ground state's, and a real or warm crystal may order its valleys otherwise. Excitons, spin–orbit coupling and the phonons' anharmonicity are left out.", "The thermal expansion is by the quasi-harmonic approximation to first order, in the learned potential PET-OMAD, on a structure that the potential relaxed and DFT didn't. Its strains are put on the cell that is given, and DFT gives their effect on the gap.", "Such potentials' expansions are typically 10 to 20% off measurement, and sometimes far more, and they often err on which axis expands more.", "The phonons were calculated in one supercell, of 96 atoms and with one wave vector for its electrons, and interpolated to a mesh of 12×12×10, with a correction for longer polar waves.", "A broadening of the levels by 20 meV leaves the polar phonons' part of the slope unsure by about 20%, and usually too steep.", "Fröhlich's binding, αħω, is what the field of the polar phonons alone would give a carrier at its band edge, and is only for comparison. Its mass is the square of the mean of √m over directions and over the edge's bands, a polar phonon's energy from the edge.", "A band edge's k is in the reciprocal vectors of the cell that is given.", "The remaining notes are on the crystal's structure and ground state.", "In a wide-gap oxide of Ti, V, Nb, Ta, Mo or W, the gap in r²SCAN is typically 0 to 15% below the measured edge of absorption, by our tests."], "caution": "Some of these results are doubtful; see the notes after them.", "structure": {"cell": {"a": 10.289, "b": 9.276, "c": 7.042, "beta": 107.12}, "sites": [["Mg", "4g", 0, 0.1793, 0], ["Mg", "4i", 0.201, 0, 0.3579], ["Mo", "4h", 0, 0.2496, 0.5], ["Mo", "4i", 0.2697, 0, 0.905], ["O", "4i", 0.1407, 0, 0.0392], ["O", "4i", 0.1995, 0, 0.6453], ["O", "8j", 0.0417, 0.1527, 0.3037], ["O", "8j", 0.1343, 0.3441, 0.0282], ["O", "8j", 0.1419, 0.3555, 0.6084]], "relaxed_in": "r²SCAN", "starting_structure": "a measured one from the Crystallography Open Database"}, "values": {"slope_at_300_K_meV_per_K": null, "zero_point_shift_meV": null, "shift_at_300_K_meV": null, "change_from_0_to_300_K_meV": null, "band_gap_at_300_K_in_r²SCAN_eV": null, "by_vibrations_at_a_fixed_lattice": {"slope_at_300_K_meV_per_K": -1.21, "zero_point_shift_meV": -795, "shift_at_300_K_meV": -1003}, "valence_edge_at_a_fixed_lattice": {"at": "the zone-boundary point k = (1, 0, 0)", "slope_at_300_K_meV_per_K": 0.63, "zero_point_shift_meV": 371, "shift_at_300_K_meV": 483}, "conduction_edge_at_a_fixed_lattice": {"at": "Γ", "slope_at_300_K_meV_per_K": -0.58, "zero_point_shift_meV": -423, "shift_at_300_K_meV": -520}, "frohlich_coupling": {"hole": 4.8, "electron": 4.9}, "frohlich_binding_meV": {"hole": 343, "electron": 349}, "frohlich_mass_m_e": {"hole": 3.8, "electron": 4.0}, "mean_electronic_permittivity": 3.2, "mean_static_permittivity": 7.0, "mean_polar_phonon_meV": 71, "mean_phonon_meV": 50, "rms_displacement_along_one_axis_pm": {"O": {"0 K": 6.5, "300 K": 12.0}, "Mg": {"0 K": 5.1, "300 K": 8.2}, "Mo": {"0 K": 3.5, "300 K": 7.6}}}, "measured": ["Measured: static permittivity 7.07 (ceramic, microwave frequency).", "Measured: static permittivity 7 (polycrystal, microwave measurement)."], "ground_state": {"method": "r²SCAN", "program": "our DFT code", "energy_above_hull_meV_per_atom": 0, "band_gap_eV": 4.11, "magnetic_order": "none"}, "notes_on_the_results": {"notes": ["The expansion changes the volume by +0.77% at 0 K and +0.84% at 300 K, by which temperature it has changed a by −0.03%, b by +0.65% and c by +0.07%.", "That would move the gap by +7 meV at 0 K and +11 meV at 300 K, with a slope of +0.018 meV/K.", "A check by a second learned potential gave no usable result.", "With that expansion the gap's shifts at 0 and 300 K would be −788 and −991 meV, with a slope of −1.195 meV/K. Those totals are too unsure to be among the values, and the shifts at a fixed lattice aren't those of a real crystal.", "Halving that mesh moves the shifts at 0 and 300 K by 0 and 1 meV, and the slope by 0.01 meV/K.", "Another valley lies close to the valence edge, and may shift differently.", "In a first supercell, of 48 atoms, a phonon branch came out imaginary or nearly so between the calculated wave vectors, so the run was repeated in one of 96 atoms, whose result this is.", "In the first supercell the gap's shifts at a fixed lattice, at 0 and 300 K, were −803 and −1047 meV, with a slope of −1.359 meV/K, and may be far off.", "In VASP's runs for the vibrations, the gap between the wave vectors of the ground state's edges is 4.06 eV before any shift."]}, "run_times": {"this_property": ["Our DFT code, r²SCAN single point (24 atoms, 36 k-points): 21 s on 4 vCPUs (Intel Xeon Platinum 8259CL).", "Our DFT code, r²SCAN single point, 4 runs (24 atoms, 120 k-points): 9 to 10 s each on 16 vCPUs (AMD EPYC), summing to 37 s.", "Our DFT code, r²SCAN DFPT permittivity and Born charges with their ground state (24 atoms, 36 k-points, further k-points of its own for the field's response): 14 s on 16 vCPUs (AMD EPYC).", "The learned potential PET-OMAD, relaxation, and quasi-harmonic phonons in supercells (24-atom unit cell): 3.5 min on 16 vCPUs (AMD EPYC).", "Our DFT code, r²SCAN single point with band energies, 8 runs (24 atoms, 36 k-points): from 6 s to 10 s (both of those: bands at 34 k-points) on 16 vCPUs (AMD EPYC), summing to 67 s.", "Our DFT code, r²SCAN single point with band energies, 2 runs (24 atoms, 36 k-points): 15 s (bands at 6 k-points) and 18 s (bands at 11 k-points) on 4 vCPUs (AMD EPYC).", "The learned potential PET-MAD, relaxation, and quasi-harmonic phonons in supercells (24-atom unit cell): 3.5 min on 16 vCPUs (Intel Xeon)."]}}